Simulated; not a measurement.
{"formula": "C6H7AuN4", "space_group": "P-1", "property": "Bader charges", "method": {"name": "r²SCAN+rVV10, with Bader's analysis of the density", "program": "our DFT code", "known_error": "In our tests on over 100 crystals, our DFT code's and VASP's mean charges of an element differed by 0.01 e in the median, and by about 0.3 e at most, in perchlorates, where our DFT code's match a calculation with all the electrons."}, "notes": ["Sites are numbered by element in the order of the structure's list, and are given only where an element's atoms differ by 0.05 e or more.", "A Bader charge is not an oxidation state: in a salt it's usually smaller, and in an alloy it also counts how the atoms share the space.", "Our own script averages the atoms' charges, and gives any maximum of the density on a bond between two like atoms of a non-metal or metalloid to those atoms.", "The values leave out spin–orbit coupling.", "The remaining notes are on the crystal's structure and ground state.", "In a crystal of molecules, the gap in r²SCAN+rVV10 was typically 35 to 45% narrower than by G₀W₀ in our tests."], "structure": {"cell": {"a": 6.76, "b": 6.616, "c": 10.153, "alpha": 100.02, "beta": 95.42, "gamma": 115.97}, "sites": [["Au", "2i", 0.229, 0.0844, 0.4301], ["C", "2i", 0.0021, 0.9247, 0.2606], ["C", "2i", 0.1738, 0.6275, 0.6542], ["C", "2i", 0.1508, 0.6987, 0.9027], ["C", "2i", 0.2874, 0.7341, 0.0209], ["C", "2i", 0.4591, 0.695, 0.8517], ["C", "2i", 0.4734, 0.2572, 0.5915], ["N", "2i", 0.1271, 0.1652, 0.8414], ["N", "2i", 0.2615, 0.6752, 0.7988], ["N", "2i", 0.3768, 0.6346, 0.3172], ["N", "2i", 0.4773, 0.7308, 0.9862], ["H", "2i", -0.0139, 0.6855, 0.8826], ["H", "2i", -0.0076, 0.5233, 0.6369], ["H", "2i", 0.2154, 0.7896, 0.6237], ["H", "2i", 0.2478, 0.5331, 0.5965], ["H", "2i", 0.2653, 0.757, 0.1251], ["H", "2i", 0.3807, 0.2398, 0.9472], ["H", "2i", 0.4218, 0.3239, 0.2062]], "relaxed_in": "r²SCAN+rVV10", "starting_structure": "a measured one from the Crystallography Open Database"}, "values": {"mean_charges_e": {"Au": 0.3, "C": 0.65, "N": -1.39, "H": 0.19}, "charges_of_unlike_sites_e": {"C1": 0.86, "C2": 0.29, "C3": 0.41, "C4": 0.42, "C5": 1.09, "C6": 0.84, "N1": -1.43, "N2": -1.34, "N3": -1.42, "N4": -1.37, "H1": 0.15, "H2": 0.1, "H3": 0.07, "H4": 0.08, "H5": 0.17, "H6": 0.56, "H7": 0.2}, "mean_basin_volumes_Å3": {"Au": 29.7, "C": 10.3, "N": 17.0, "H": 5.2}}, "ground_state": {"method": "r²SCAN+rVV10", "program": "our DFT code", "energy_above_hull_meV_per_atom": 246, "magnetic_order": "none"}, "notes_on_the_results": {"notes": ["The remaining notes are on the crystal's structure and ground state.", "Its volume ends 9% smaller than in the measured structure from which it began. The calculation leaves out thermal and zero-point expansion."]}, "run_times": {"this_property": ["Our DFT code, r²SCAN+rVV10 single point with Bader charges (36 atoms, 120 k-points): 27 s on 16 vCPUs (AMD EPYC)."]}}